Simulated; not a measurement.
{"formula": "Mg2Zn3Ge", "space_group": "R-3m", "property": "plasma frequency and Fermi velocity", "method": {"name": "r²SCAN", "program": "The DFT code and BoltzTraP2 26.3.1", "known_error": "In our tests on 28 metals, its plasma frequencies missed the measured ones by 13% in the median and were mostly too high, most of all in the magnets Fe and FeSn, at 1.7 and 2.6 times the measured."}, "notes": ["BoltzTraP2 interpolated the bands from 231 irreducible k-points. The sums over the Fermi surface are at 300 K, without spin–orbit coupling. The plasma frequency is Drude's, unscreened. All electrons are taken to have one mean free path λ, which isn't calculated. Correlations that make electrons heavier are left out."], "structure": {"cell": {"a": 5.033, "c": 14.06}, "sites": [["Mg", "6c", 0, 0, 0.3859], ["Zn", "9d", 0.5, 0, 0.5], ["Ge", "3a", 0, 0, 0]], "relaxed_in": "r²SCAN", "starting_structure": "a calculated one from the Alexandria database"}, "values": {"plasma_frequency_eV": 7.31, "rms_fermi_velocity_1e5_m_per_s": 11.1, "resistivity_times_mean_free_path_1e-16_ohm_m2": 11.0, "lowest_plasma_frequency_eV": 6.49, "highest_plasma_frequency_eV": 8.71, "resistivity_times_mean_free_path_along_best_axis_1e-16_ohm_m2": 8.23, "resistivity_times_mean_free_path_along_worst_axis_1e-16_ohm_m2": 13.2}, "ground_state": {"method": "r²SCAN", "program": "dft", "energy_above_hull_meV_per_atom": 128, "magnetic_order": "none"}, "notes_on_the_results": {"notes": ["The plasma frequency is 6.49 eV in the ab plane and 8.71 along c, with a root mean square of 7.31. On their own k-mesh, these sums have 0.29 states per eV and atom at the Fermi level.", "The resistivity times λ is 13.2 × 10⁻¹⁶ Ω m² in the ab plane and 8.23 along c, with a harmonic mean of 11.0."]}, "run_times": {"this_property": ["r²SCAN single point with band energies, 3 runs (6 atoms, 448 k-points): from 9 s (bands at 85 k-points) to 18 s (bands at 320 k-points) on 4 vCPUs (AMD EPYC), summing to 38 s.", "BoltzTraP2, band interpolation and Boltzmann transport, 2 runs (6 atoms, 5 bands): 13 s (85 irreducible k-points) and 17 s (231 irreducible k-points) on 4 vCPUs (AMD EPYC).", "Together these used 4.5 vCPU-minutes."]}}